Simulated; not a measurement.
{"formula": "K2CeYS4", "space_group": "P2/m", "property": "magnetic ground state among collinear orders", "method": {"name": "r²SCAN+rVV10", "program": "dft", "known_error": "On compounds of Ce, Yb and the actinides in our tests, it told rightly whether a magnet has a net moment or is an antiferromagnet in 29 of 41, and gave moments to 30 of 43 that have no magnetic order. Its competing phases and elements may have used any of our builds. Put on one zero, their energies agreed within 0.13 meV per atom in nine of ten, but about one magnetic run in fifty ended in another state."}, "notes": ["The moments are spins alone, and a site's is that within a sphere whose radius is about 0.4 of its atom's shortest bond.", "r²SCAN leaves the 4f electron of trivalent Ce at the Fermi level, which can make an insulator a metal. A partly filled 4f shell has several states in r²SCAN, and a calculation can end in one that is up to 0.1 eV per atom above the lowest.", "Beside the open 4f shell of trivalent Ce, Eu or Yb, the gap in r²SCAN+rVV10 usually opens at the 4f levels, and was 4 to 8 times too narrow in our tests on five oxides.", "The moment on Ce is the spin alone, without the orbital moment, which opposes the spin and is usually larger."], "caution": "Some of these results are doubtful; see the notes after them.", "values": {"magnetic_order": "ferromagnetic", "kind_of_order_is_decided_in_this_method": false, "net_moment_μB_per_formula_unit": 1.0, "magnetisation_T": 0.054, "site_moments_μB": {"Ce": 0.99}, "list_of_orders": [{"order": "parallel spins", "energy_meV_per_magnetic_atom": 0}, {"order": "spins opposed in none of the Ce–Ce pairs at 4.12 Å, none at 7.15 Å and all at 7.64 Å", "energy_meV_per_magnetic_atom": 0.0}, {"order": "spins opposed in all of the Ce–Ce pairs at 4.12 Å, none at 7.15 Å and none at 7.64 Å", "energy_meV_per_magnetic_atom": 0.0}, {"order": "spins opposed in all of the Ce–Ce pairs at 4.12 Å, none at 7.15 Å and all at 7.64 Å", "energy_meV_per_magnetic_atom": 0.1}]}, "structure": {"cell": {"a": 7.146, "b": 4.12, "c": 7.642, "beta": 108.1}, "sites": [["K", "1a", 0, 0, 0], ["K", "1e", 0.5, 0.5, 0], ["Ce", "1f", 0, 0.5, 0.5], ["Y", "1g", 0.5, 0, 0.5], ["S", "2m", 0.2454, 0, 0.7088], ["S", "2n", 0.273, 0.5, 0.2945]], "relaxed_in": "r²SCAN+rVV10", "starting_structure": "a calculated one from the Alexandria database"}, "ground_state": {"method": "r²SCAN+rVV10", "program": "dft", "energy_above_hull_meV_per_atom": 7}, "notes_on_the_results": {"notes": ["By their coarse meshes of k-points, the list's energies can be several meV off.", "The lowest orders that were compared lie within 1 meV per magnetic atom of each other, so in this method the crystal would order only below about 10 K, if at all, unless other pairs of spins couple more strongly.", "The magnetic order is undecided, since the lowest states are too close to rank with confidence. One of them has opposed spins and no net moment, and the values are for another.", "This is the lowest state found from nine collinear starts. The list's distances and energies, per Ce, are from rougher runs with fewer k-points, on the structure relaxed from parallel spins. With the full k-points, and relaxed only where that promised a gain, the best other state lies within 0.1 meV per Ce of it. In the rougher runs, an opposed order at 0.0 meV per Ce has a gap in r²SCAN+rVV10 that is 0.08 eV wider than parallel spins'. The list leaves out further states, from +0.1 up."]}}